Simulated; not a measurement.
{"formula": "MgHfPdAu", "space_group": "F-43m", "property": "optical response and colour of a metal", "method": {"name": "r²SCAN", "program": "dft", "known_error": "In our tests on 21 metals, its reflectance near 633 nm missed the measured one by 4 percentage points in the median, but by 19 to 28 in copper, TiN and AuAl₂, and in an earlier test by 38 in VN."}, "notes": ["The spectrum is that of independent particles, without local fields or spin–orbit coupling. The free electrons' damping isn't calculated, but taken as 0.1 eV. The transitions between bands are smeared by 0.1 eV, and their lifetimes, which would smooth peaks and dips, are left out.", "A reflectance is a flat surface's at normal incidence, and the colour is that of its mirror reflection in daylight. They and ε are means over polarisations. The film is free-standing and has that mean ε, and the sunlight is AM1.5G. The sphere is far smaller than the wavelength, and a value for a range is a mean over photon energy.", "r²SCAN puts the filled d bands of Au too high, so any transitions from them begin too low, in a true metal by some tenths of an eV.", "The lowest plasmon is taken as the first energy at which ε₁ rises through zero with an ε₂ under 2, or under 5 if that zero is sharp. The strongest peak of energy loss can lie far higher. Over 8 eV ε₁ often grazes zero, so the plasmon can be many eV wide, and another zero could have counted. Its energy hasn't been tested against measurement."], "structure": {"cell": {"a": 6.564}, "sites": [["Mg", "4a", 0, 0, 0], ["Hf", "4b", 0.5, 0.5, 0.5], ["Pd", "4c", 0.25, 0.25, 0.25], ["Au", "4d", 0.75, 0.75, 0.75]], "relaxed_in": "r²SCAN", "starting_structure": "a calculated one from the Alexandria database"}, "values": {"unscreened_plasma_energy_of_free_electrons_eV": 5.93, "lowest_plasmon_eV": 11.89, "interband_onset_eV": null, "reflectance_percent": {"450 nm": 35, "550 nm": 43, "633 nm": 55, "650 nm": 60}, "permittivity_at_633_nm": {"ε1": -4.5, "ε2": 6.1}, "interband_ε2": {"0.5 eV": 114, "0.75 eV": 40, "1 eV": 18, "1.25 eV": 9.5, "1.5 eV": 7.2, "2 eV": 5.8, "3 eV": 7.8, "5 eV": 7.9}, "plasmonic_quality_−ε1/ε2_at_633_nm": 0.74, "colour_CIELAB": {"L*": 72, "a*": 5, "b*": 10, "C*": 11}, "sunlight_absorbed_by_an_opaque_piece_percent": 34, "daylight_through_a_10_nm_film_percent": 50, "absorption_of_a_small_sphere_in_water_um2_per_um3": {"400 to 700 nm": 29, "700 to 1350 nm": 4.9}, "mean_interband_ε2_from_800_to_2500_nm": 30}, "ground_state": {"method": "r²SCAN", "program": "dft", "energy_above_hull_meV_per_atom": 23, "magnetic_order": "none"}, "notes_on_the_results": {"notes": ["The mean ε₁ first rises through zero at 2.47 eV, but with an ε₂ of 7.2 that is too damped to count as a plasmon. The lowest zero that is sharp, or has little loss, is the plasmon at 11.89 eV.", "Up to 8 eV, the mean ε₂ of the transitions between bands has a local peak of 8.7 at 3.6 eV. It is already over 1 at 0.3 eV, the lowest energy that is looked at, so no onset is given. A clear window, in which it stays under 1 just above the plasmon, is looked for only where the plasmon lies under 5 eV.", "Between 0.5 and 5 eV, a small sphere of it in water absorbs with its most prominent peak at 2.00 eV, where its cross-section for each volume is 35 μm² per μm³ and ε is −3.6 + 6.2i. By 5 eV that cross-section has risen further, to 51. The sphere's plasmon needs ε₁ near −3.5 and a small ε₂."]}, "run_times": {"this_property": ["r²SCAN single point with independent-particle optics (4 atoms, 1,024 k-points, 70 bands, k·p interpolation between the k-points): 31 s on 4 vCPUs (AMD EPYC)."]}}